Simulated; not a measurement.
{"film": "amorphous SiO₂ with one OH group to six Si", "guest": "V", "charge": "+1", "method": "Plane-wave PAW DFT in our DFT code, at Γ, in fixed periodic cells with one added atom of the guest. Many starts were proposed by a learned potential, and r²SCAN found every structure here, with a cutoff of 330 eV, coarse grids and a held total spin. Energies are single points at those structures, with a free spin and the program's search for lower electronic states, in r²SCAN, r²SCAN+rVV10 and PBEsol at 570 eV, and in HSE06 and DD-PBE0 at 510 eV. (The cutoffs are smooth, and the program's warnings quote their upper ends, 10% higher.) Another method may prefer another site, spin or path than r²SCAN's. DD-PBE0 is PBE0 with 1/ε∞ of exact exchange, here 0.47. A full shell with a wide gap was tested for a magnetic state only in r²SCAN. There is no spin–orbit coupling, and no thermal or zero-point term. A cell's highest filled and lowest empty Kohn–Sham levels are given where they lie at the guest, shifted for its images, which can put them outside the gap.", "cells": "The film is modelled by 5 periodic cells, with no surface, which were chosen from 12 for a low energy and a wide gap. Each was built from chosen groups, with no dangling bond, by Wooten, Winer and Weaire's bond switching on our own rough springs, at a chosen 2.15 g/cm³, so its chemistry is assumed, and a deposited film has more defects. The learned potential PET-MAD-S 1.6 then relaxed each, with or without a brief anneal, and kept whichever of 60 or more local disturbances lowered it, and r²SCAN+rVV10 relaxed it to zero stress. This record uses 3 of them.", "check_against_measurements": "This film and charge haven't been checked. In the method's main check, which it missed, singly charged ions' barriers in SiO₂ and As₂Se₃ were about a quarter too low. Six looser comparisons were from 56% too low to 31% too high, and four disputed or doubtful measurements were missed by factors of 2 to 9.", "known_errors": "Cells' barriers scatter by a median 21% of their mean. A missed chain leaves a barrier too high, and a missed site too low. Searched twice as hard from another seed, 11 barriers under 2.8 eV moved by a mean of 7% (37% at worst). Higher ones are usually too high: 11 moved by a mean of 12% (39% at worst), mostly downwards. The RPA, at r²SCAN's structures, differed from 113 full shells' barriers by a mean of 4%, and VASP's r²SCAN from 14 barriers by 1%. In cells four times as large, 9 barriers at charge +1 moved by a mean of 1.4%, and 3 other saddles weren't found again. Real films have rarer and deeper traps, and other defects, than a few small cells do.", "film_alone": {"atoms_in_a_cell": {"Si": 36, "O": 75, "H": 6}, "density_g_per_cm3": 2.2, "r²SCAN_permittivity_at_Γ_as_a_median_of_three_cells": {"static": 3.94, "optical": 2.13}, "gap_at_Γ_eV": {"r²SCAN": 6.36, "r²SCAN+rVV10": 6.23, "PBEsol": 5.64, "HSE06": 7.5, "DD-PBE0": 10.59}}, "definitions": "A cell's barrier is the highest top on the lowest chain of hops found that takes the guest from its lowest site to a site at least 10 Å away, and counts from the lowest site. The search, in r²SCAN, pulled the guest from the low sites in many directions, ran elastic bands between some of them, converged the saddles that mattered, and relaxed to both sides of each. The other methods were run only at the first site and r²SCAN's one or two highest tops, so they can miss their own highest. It's that atom's own barrier, with no field and no other defect. The charge is the whole cell's, and the barrier has no correction for its images. The film's strain energy is that of its atoms as they stand, with the guest taken away, over the untouched film. Its lasting change compares the last site with the first, each emptied and relaxed. Two of the film's atoms count as bonded up to 0.33 Å over their covalent radii's sum, unless both are Si, Ge, B or P and they share two or more N, O or C neighbours. A bond is listed as broken or made only if their distance also changes by over 0.5 Å, and a metal's contacts with metals, Si or Ge aren't listed.", "this_charge's_mean_energy_over_the_stablest_at_mid-gap_eV": {"r²SCAN": 0.0, "HSE06": 0.0}, "mean_barrier_eV": {"r²SCAN": 2.98, "r²SCAN+rVV10": 2.96, "PBEsol": 2.77, "HSE06": 2.95, "DD-PBE0": 3.11}, "methods_spread_percent_of_r²SCAN's": 11, "methods_agree_on_the_cells'_order": false, "rates": {"about": "log₁₀ of the rate a second of such a move, from each method's mean barrier, with an assumed prefactor of 10¹³ a second, no field, and the film and the charge unchanged. An error of 0.2 eV is 1.5 powers of ten at 400 °C.", "100 °C": {"r²SCAN": -27.2, "r²SCAN+rVV10": -27.0, "PBEsol": -24.4, "HSE06": -26.8, "DD-PBE0": -29.0, "r²SCAN's_slowest_and_fastest_cells": [-29.4, -25.0]}, "400 °C": {"r²SCAN": -9.3, "r²SCAN+rVV10": -9.2, "PBEsol": -7.7, "HSE06": -9.1, "DD-PBE0": -10.3, "r²SCAN's_slowest_and_fastest_cells": [-10.5, -8.1]}}, "by_cell": {"cell 1": {"search": "12 paths that a learned potential proposed, 293 pulls (28 of them drawing together atoms of the film that had lost a bond) and 8 bands met 174 sites and 38 converged saddles, in 12,954 force calls, of which the last 7,365 gained little or nothing.", "barrier_eV": {"r²SCAN": 2.81, "r²SCAN+rVV10": 2.81, "PBEsol": 2.77, "HSE06": 2.75, "DD-PBE0": 2.8}, "r²SCAN": {"lowest_site": {"film's_bonds_changed": {"broken": {"O–H": 1}}, "neighbours_Å": "H 1.65, O 1.83, O 2.07, O 2.11, O 2.15, O 2.46", "guest's_Bader_charge_e": 1.78, "cell's_moment_μB": 2.0, "guest's_Hirshfeld_moment_μB": 1.86, "highest_filled_level": {"over_the_film's_valence_edge_eV": 1.9, "share_on_the_guest": 0.77}, "lowest_empty_level": {"over_the_film's_valence_edge_eV": 3.3, "share_on_the_guest": 0.76}, "film's_strain_energy_eV": 6.58, "atoms_within_3.6_Å_of_the_guest_xyz": "H -0.12 0.84 -1.41; O -0.52 -1.75 -0.17; O 2.04 0.06 -0.31; O -2.04 0.49 0.25; O 0.37 1.62 1.37; O -0.21 -0.59 2.38; H -2.08 1.47 0.35; H 2.27 0.66 -1.03; Si 0.41 0.84 2.84; Si -1.86 -2.49 0.34; Si 0.04 3.17 0.89; Si 3.24 -1.02 0.16; Si -3.38 -0.23 -0.42; O -1.51 3.15 0.35; Si -1.63 -1.17 2.98"}, "highest_top": {"distance_from_the_lowest_site_Å": 7.5, "film's_bonds_changed_since_then": {"made": {"O–H": 1}}, "neighbours_Å": "H 1.81, O 2.24, O 2.24, O 2.31, O 2.63", "guest's_Bader_charge_e": 1.23, "cell's_moment_μB": 4.0, "guest's_Hirshfeld_moment_μB": 3.2, "highest_filled_level": {"over_the_film's_valence_edge_eV": 2.59, "share_on_the_guest": 0.83}, "lowest_empty_level": {"over_the_film's_valence_edge_eV": 4.43, "share_on_the_guest": 0.26}, "film's_strain_energy_eV": 2.29, "atoms_within_3.6_Å_of_the_guest_xyz": "H -1.50 -0.13 1.00; O -1.83 -0.93 0.08; O 1.14 -1.61 1.06; O -0.47 1.97 -0.96; O 2.29 0.28 -0.09; O -0.33 -0.03 -2.61; Si 0.08 1.54 -2.47; Si 2.55 -0.75 1.19; O 0.76 -2.77 -1.15; Si 0.62 -3.04 0.43; O 1.70 1.57 -2.33; Si 2.80 0.58 -1.64; Si -2.28 -2.43 0.51; O 2.42 0.09 2.54; O -0.93 -3.29 0.81"}, "hops": [{"top_eV": 2.8, "neighbours_at_the_top_Å": "H 1.88, O 1.95, O 2.11, O 2.15, O 2.46", "next_site_eV": 1.96, "neighbours_there_Å": "O 2.08, O 2.16, O 2.25, O 2.52", "guest_moves_Å": 2.1, "film's_largest_move_Å": 3.1, "lesser_sites_passed": 1}, {"top_eV": 2.38, "neighbours_at_the_top_Å": "O 2.03, O 2.14, O 2.20, O 2.57, O 2.76", "next_site_eV": 2.41, "neighbours_there_Å": "O 2.02, O 2.11, O 2.11, O 2.21, O 2.24, Si 2.45", "guest_moves_Å": 1.9, "film's_largest_move_Å": 1.1, "lesser_sites_passed": 1}, {"top_eV": 2.72, "neighbours_at_the_top_Å": "O 2.14, H 2.21, O 2.29, O 2.35, O 2.46", "next_site_eV": 0.94, "neighbours_there_Å": "H 1.64, O 1.80, O 2.10, O 2.13, O 2.77", "guest_moves_Å": 3.1, "film's_largest_move_Å": 2.5, "lesser_sites_passed": 4}, {"top_eV": 2.81, "neighbours_at_the_top_Å": "H 1.81, O 2.24, O 2.24, O 2.31, O 2.63", "next_site_eV": 1.76, "neighbours_there_Å": "O 2.18, O 2.24, O 2.25, O 2.31", "guest_moves_Å": 1.9, "film's_largest_move_Å": 2.8, "lesser_sites_passed": 1}, {"top_eV": 2.5, "neighbours_at_the_top_Å": "O 2.15, O 2.23", "next_site_eV": 1.72, "neighbours_there_Å": "O 2.19, O 2.21, O 2.21, O 2.75", "guest_moves_Å": 4.0, "film's_largest_move_Å": 1.0, "lesser_sites_passed": 2}, {"top_eV": 2.26, "neighbours_at_the_top_Å": "O 2.19, O 2.19, O 2.44, O 2.45, O 2.50", "next_site_eV": 2.3, "neighbours_there_Å": "O 2.15, O 2.22, O 2.27, O 2.38, O 2.50", "guest_moves_Å": 3.0, "film's_largest_move_Å": 1.0, "lesser_sites_passed": 3}], "film's_bonds_changed_at_the_end": {"made": {"O–H": 1}}, "lasting_change_in_the_film_eV": -0.1}}, "cell 2": {"search": "16 paths that a learned potential proposed, 643 pulls (79 of them drawing together atoms of the film that had lost a bond) and 17 bands met 426 sites and 69 converged saddles, in 29,678 force calls, of which the last 7,696 gained little or nothing. It had gone on from a lower site that was found after it first ended.", "barrier_eV": {"r²SCAN": 3.14, "r²SCAN+rVV10": 3.13, "PBEsol": 2.86, "HSE06": 3.12, "DD-PBE0": 3.42}, "r²SCAN": {"lowest_site": {"film's_bonds_changed": {"broken": {"Si–O": 1, "O–H": 3}, "made": {"Si–O": 1, "O–H": 1, "H–H": 1}}, "neighbours_Å": "O 1.79, O 1.81, H 1.99, H 2.00, O 2.01, O 2.25", "guest's_Bader_charge_e": 1.88, "cell's_moment_μB": 2.0, "guest's_Hirshfeld_moment_μB": 1.77, "highest_filled_level": {"over_the_film's_valence_edge_eV": 1.44, "share_on_the_guest": 0.7}, "lowest_empty_level": {"over_the_film's_valence_edge_eV": 3.4, "share_on_the_guest": 0.73}, "film's_strain_energy_eV": 7.28, "atoms_within_3.6_Å_of_the_guest_xyz": "O -1.74 0.21 -0.40; O 1.13 0.79 -1.17; H 0.25 1.43 1.37; H -0.14 1.81 0.83; O 0.49 -1.39 1.37; O -0.05 -2.04 -0.94; Si 0.97 -2.58 0.23; Si -2.11 0.41 -1.97; O -1.31 -0.75 -2.81; Si 0.17 -1.33 3.03; Si 2.08 0.73 -2.48; O 2.48 -2.28 -0.18; Si -0.98 -2.26 -2.33; O -1.52 1.84 -2.42; O 0.01 0.24 3.42"}, "highest_top": {"distance_from_the_lowest_site_Å": 6.1, "film's_bonds_changed_since_then": {"broken": {"Si–O": 1, "H–H": 1}, "made": {"Si–O": 1, "O–H": 1}}, "neighbours_Å": "H 1.62, O 1.75, O 2.08, O 2.25", "guest's_Bader_charge_e": 1.7, "cell's_moment_μB": 2.0, "guest's_Hirshfeld_moment_μB": 1.93, "highest_filled_level": {"over_the_film's_valence_edge_eV": 1.19, "share_on_the_guest": 0.79}, "lowest_empty_level": {"over_the_film's_valence_edge_eV": 2.82, "share_on_the_guest": 0.75}, "film's_strain_energy_eV": 7.47, "atoms_within_3.6_Å_of_the_guest_xyz": "H 0.05 1.54 0.50; O -1.64 -0.21 0.59; O 0.90 -0.38 1.83; O 2.21 0.43 -0.07; H -0.85 2.28 -0.19; H -2.47 -0.06 0.12; Si 2.45 -0.53 1.25; O -0.55 -2.43 -1.31; O -1.41 -0.46 -2.63; O -1.10 3.05 -0.75; O 2.56 -2.02 0.69; Si 0.33 -0.17 3.39; Si 3.05 1.40 -1.12"}, "hops": [{"top_eV": 1.18, "neighbours_at_the_top_Å": "H 1.72, O 1.80, H 1.85, O 1.91, O 2.00, O 2.38", "next_site_eV": 0.54, "neighbours_there_Å": "H 1.63, O 1.79, O 2.06, O 2.07", "guest_moves_Å": 0.6, "film's_largest_move_Å": 2.9}, {"top_eV": 2.73, "top_is": "the highest point of a pull or a band, as no saddle converged", "neighbours_at_the_top_Å": "H 1.65, O 1.84, O 2.00, O 2.38, O 2.39", "next_site_eV": 0.6, "neighbours_there_Å": "H 1.63, O 1.80, O 2.11, O 2.18, O 2.27", "guest_moves_Å": 0.4, "film's_largest_move_Å": 1.5}, {"top_eV": 1.71, "neighbours_at_the_top_Å": "H 1.63, O 1.78, O 2.08, O 2.50", "next_site_eV": 0.98, "neighbours_there_Å": "H 1.62, O 1.79, O 2.04, O 2.17", "guest_moves_Å": 1.8, "film's_largest_move_Å": 1.3}, {"top_eV": 2.56, "neighbours_at_the_top_Å": "H 1.60, O 1.84, O 1.99, O 2.42, O 2.61", "next_site_eV": 1.79, "neighbours_there_Å": "H 1.62, O 1.85, O 1.99, O 2.16, O 2.18", "guest_moves_Å": 3.2, "film's_largest_move_Å": 5.0, "lesser_sites_passed": 2}, {"top_eV": 3.09, "neighbours_at_the_top_Å": "H 1.59, O 1.92, O 2.14, O 2.28, O 2.28", "next_site_eV": 1.89, "neighbours_there_Å": "H 1.62, O 1.76, O 2.07, O 2.11, O 2.44", "guest_moves_Å": 2.9, "film's_largest_move_Å": 3.3, "lesser_sites_passed": 1}, {"top_eV": 3.14, "neighbours_at_the_top_Å": "H 1.62, O 1.75, O 2.08, O 2.25", "next_site_eV": 2.43, "neighbours_there_Å": "H 1.63, O 1.77, O 2.20, O 2.21, O 2.62", "guest_moves_Å": 5.9, "film's_largest_move_Å": 6.6, "lesser_sites_passed": 8}], "film's_bonds_changed_at_the_end": {"broken": {"Si–O": 1, "H–H": 1}, "made": {"Si–O": 1, "O–H": 1}}, "lasting_change_in_the_film_eV": -5.28}}, "cell 3": {"search": "17 paths that a learned potential proposed, 997 pulls (103 of them drawing together atoms of the film that had lost a bond) and 23 bands met 489 sites and 86 converged saddles, in 40,604 force calls, of which the last 7,171 gained little or nothing. It had gone on from a lower site that was found after it first ended.", "barrier_eV": {"r²SCAN": 3.0, "r²SCAN+rVV10": 2.96, "PBEsol": 2.69, "HSE06": 2.97, "DD-PBE0": 3.12}, "r²SCAN": {"lowest_site": {"film's_bonds_changed": {"broken": {"Si–O": 1, "O–H": 2}, "made": {"Si–O": 1, "H–H": 1}}, "neighbours_Å": "O 1.79, O 1.82, H 2.06, O 2.15, O 2.23", "guest's_Bader_charge_e": 1.91, "cell's_moment_μB": 2.0, "guest's_Hirshfeld_moment_μB": 1.8, "highest_filled_level": {"over_the_film's_valence_edge_eV": 1.17, "share_on_the_guest": 0.69}, "lowest_empty_level": {"over_the_film's_valence_edge_eV": 2.65, "share_on_the_guest": 0.77}, "film's_strain_energy_eV": 7.35, "atoms_within_3.6_Å_of_the_guest_xyz": "O 1.06 0.40 -1.38; O 0.29 -1.80 0.09; H -1.53 -0.92 -1.01; H -1.38 -0.36 -1.50; O 1.17 0.21 1.79; O -1.10 1.92 0.31; H 1.03 0.96 2.39; Si 1.74 -2.51 -0.03; Si -2.21 2.23 -0.96; O -1.60 1.73 -2.36; Si 2.15 -1.07 2.33; O 2.75 -1.68 0.97; Si 1.64 0.47 -2.90; Si -0.32 3.14 1.21; O 1.11 3.18 0.51"}, "highest_top": {"distance_from_the_lowest_site_Å": 2.0, "film's_bonds_changed_since_then": {"broken": {"H–H": 1}, "made": {"O–H": 1}}, "neighbours_Å": "H 1.59, O 2.11, O 2.14, O 2.15, O 2.25, O 2.46", "guest's_Bader_charge_e": 1.65, "cell's_moment_μB": 2.0, "guest's_Hirshfeld_moment_μB": 1.98, "highest_filled_level": {"over_the_film's_valence_edge_eV": 1.4, "share_on_the_guest": 0.82}, "lowest_empty_level": {"over_the_film's_valence_edge_eV": 3.06, "share_on_the_guest": 0.83}, "film's_strain_energy_eV": 7.5, "atoms_within_3.6_Å_of_the_guest_xyz": "H -1.48 0.05 0.59; O -0.80 -1.95 -0.01; O 0.11 -0.62 2.04; O -0.97 -0.30 -1.90; O -0.73 2.11 0.32; O 1.41 1.82 -0.87; H -1.87 -0.58 -1.75; H 0.03 0.00 2.79; Si 0.74 2.83 0.26; Si 0.26 -3.12 -0.20; O 1.42 -2.66 0.90; Si 0.79 -2.13 2.30; O 1.50 2.42 1.62; Si -2.29 2.20 0.91; O 1.07 0.44 -3.15; O -3.20 1.13 0.06; Si 1.30 1.92 -2.52; Si -0.30 -0.40 -3.41"}, "hops": [{"top_eV": 0.38, "top_is": "the highest point of a pull or a band, as no saddle converged", "neighbours_at_the_top_Å": "O 1.76, O 1.85, O 2.05, O 2.17", "next_site_eV": 0.0, "neighbours_there_Å": "O 1.79, O 1.82, H 2.05, O 2.15, O 2.23", "guest_moves_Å": 0.0, "film's_largest_move_Å": 0.8, "lesser_sites_passed": 1}, {"top_eV": 3.0, "top_is": "the highest point of a pull or a band, as no saddle converged", "neighbours_at_the_top_Å": "H 1.59, O 2.11, O 2.14, O 2.15, O 2.25, O 2.46", "next_site_eV": 1.22, "neighbours_there_Å": "H 1.62, O 1.82, O 2.07, O 2.21, O 2.21", "guest_moves_Å": 1.4, "film's_largest_move_Å": 2.5, "lesser_sites_passed": 1}, {"top_eV": 2.03, "neighbours_at_the_top_Å": "H 1.59, O 1.90, O 2.15, O 2.21, O 2.24", "next_site_eV": 1.2, "neighbours_there_Å": "H 1.60, O 1.86, O 2.19, O 2.19, O 2.27", "guest_moves_Å": 2.2, "film's_largest_move_Å": 3.1, "lesser_sites_passed": 1}, {"top_eV": 2.81, "neighbours_at_the_top_Å": "H 1.84, O 2.23, O 2.28, O 2.32, O 2.72", "next_site_eV": 1.8, "neighbours_there_Å": "O 2.14, O 2.19, O 2.25", "guest_moves_Å": 0.6, "film's_largest_move_Å": 2.5}, {"top_eV": 2.5, "neighbours_at_the_top_Å": "O 2.17, O 2.27, O 2.27, O 2.60, O 2.72", "next_site_eV": 1.94, "neighbours_there_Å": "O 2.19, O 2.24, O 2.34, O 2.34", "guest_moves_Å": 5.0, "film's_largest_move_Å": 0.7, "lesser_sites_passed": 4}, {"top_eV": 2.25, "neighbours_at_the_top_Å": "O 2.22, O 2.27, O 2.47", "next_site_eV": 1.59, "neighbours_there_Å": "O 2.11, O 2.17, O 2.21", "guest_moves_Å": 2.1, "film's_largest_move_Å": 2.0, "lesser_sites_passed": 2}], "film's_bonds_changed_at_the_end": {"broken": {"H–H": 1}, "made": {"O–H": 2}}, "lasting_change_in_the_film_eV": -4.69}}}, "doubts": ["Some of these results are doubtful; see the notes after them."], "notes_on_the_results": {"doubts": ["At the highest top in cell 1, the state in r²SCAN, r²SCAN+rVV10, PBEsol, HSE06 and DD-PBE0 has a moment of about 4 μB, but the structure was found with 2.", "In cell 1 the single points put the barrier far from the search's own, so an electronic state probably differs.", "In the single step over the highest top in cell 1, one of the film's atoms moves 2.9 Å, and the guest only 0.2 Å. That may be what frees the guest, or a lower chain may avoid it.", "The highest top in cell 3 is the highest point of a pull or a band, as no saddle converged, so it's rough."]}, "run_times": ["further relaxations at one charge, in r²SCAN at the searches' cutoff, in our DFT code, 3 runs (118 atoms): 154 to 267 s each on one H100.", "a stretch of the search for hops, in r²SCAN at the searches' cutoff, in our DFT code, 13 runs (118 atoms): 184 to 4,228 s each on one H100.", "searches for saddles and their ends with a learned potential, and not DFT, 10 runs (118 atoms): 228 to 596 s each on one shared H100.", "saddles from proposed paths, in r²SCAN at the searches' cutoff, in our DFT code, 5 runs (118 atoms): 424 to 798 s each on one H100.", "single points in r²SCAN, with the search for lower states, in our DFT code, 14 runs (117 to 118 atoms): 68 to 867 s each on 8 vCPUs (AMD EPYC 9755).", "single points in r²SCAN, then r²SCAN+rVV10, then PBEsol, with the search for lower states, in our DFT code, 9 runs (118 atoms): 252 to 390 s each on 8 vCPUs (AMD EPYC 9755).", "single points in HSE06, then DD-PBE0, with the search for lower states, in our DFT code, 9 runs (118 atoms): 30 to 67 s each on one H100.", "relaxations of the film with the guest taken out, in r²SCAN at the searches' cutoff, in our DFT code, 5 runs (117 atoms): 292 to 620 s each on 4 vCPUs (AMD EPYC 9755).", "bands that could complete a lower chain, in r²SCAN at the searches' cutoff, in our DFT code, 2 runs (118 atoms): 87 to 143 s each on one H100."]}